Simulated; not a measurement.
{"formula": "LaFeGa4", "space_group": "Pmma", "property": "magnetic moments under pressure", "method": {"name": "r²SCAN, from cells of slightly less and more volume with the shape and atoms relaxed, at 0 K", "program": "dft", "known_error": "In our tests of r²SCAN on three strongly magnetic metals, the net moment's fall with pressure was within 12% of the measured one in two of them, but three times too small in YFe₂, and in 29 crystals whose d ln m/d ln V was 1 or more, another meta-GGA found no magnetic order in half, and typically differed by a factor of two in the rest."}, "notes": ["The remaining notes are on the crystal's structure and ground state.", "r²SCAN puts the magnetic metals Cr, Fe and Co too low in energy beside many of their compounds, so one that has been made can seem unstable, most of all where that element is among its competing phases.", "r²SCAN can give a metal moments that are too large, or that the real one lacks, and can choose the wrong order."], "values": {"log_moment_slope_with_log_volume": 2.31, "hydrostatic_bulk_modulus_GPa": 75.3}, "structure": {"cell": {"a": 7.657, "b": 4.104, "c": 7.02}, "sites": [["La", "2e", 0.25, 0, 0.3705], ["Fe", "2e", 0.25, 0, 0.8116], ["Ga", "2a", 0, 0, 0], ["Ga", "2f", 0.25, 0.5, 0.0405], ["Ga", "4j", 0.0728, 0.5, 0.6969]], "relaxed_in": "r²SCAN", "starting_structure": "a calculated one from the Alexandria database"}, "ground_state": {"method": "r²SCAN", "program": "dft", "energy_above_hull_meV_per_atom": 107, "magnetic_order": "antiferromagnetic"}, "notes_on_the_results": {"notes": ["With 2% less and more volume (steps of 0.02 in ln V), and the shape and atoms relaxed, in the same magnetic order, the pressure changes by +1.57 and −1.44 GPa, which is a bulk modulus of 75.3 GPa. Each 1% of volume changes a by 0.34%, b by 0.32% and c by 0.35%.", "The integral of the spin density's size, which is 0.44 μB per atom, changes by −4.80% when squeezed and by +4.42% when stretched, so d ln m/d ln V is 2.31."]}, "run_times": {"this_property": ["r²SCAN relaxation in a fixed cell, 8 runs (24 atoms, 200 k-points, spin-polarised): from 33 s (2 steps) to 2.7 min (4 steps) on 16 vCPUs, summing to 12 min."]}}